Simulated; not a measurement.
{"formula": "Sn2TeS3", "space_group": "C2/m", "property": "point defect", "of": {"defect": "F on Te's site"}, "method": {"name": "r²SCAN+rVV10 supercell at one k-point, searched from several starting structures in PBEsol, corrected for its size, and set against HSE06's band edges", "program": "VASP 6.6.1, with our DFT code for the band edges and the permittivity, and pydefect 0.10.1 for the correction"}, "notes": ["Charges from +1 to −1 were calculated, in a supercell of 48 atoms whose images lie 11.8 Å apart. There, at one mean-value k-point, away from Γ, VASP relaxed ten defect structures with PBEsol, and then, with r²SCAN+rVV10, the best at each charge that the defect held. A relaxation stops, often at its first step in the second functional, once it is predicted to gain under 4 meV more in the first or 8 meV in the second, and that gain is counted. One that runs out of steps may have up to 50 meV left. The size correction (after Kumagai and Oba) uses a static permittivity of 8 to 20 by axis.", "Only the nearest neighbours are listed, so longer bonds may be left out.", "The remaining notes are on the crystal's structure and ground state.", "Without spin–orbit coupling, a narrow gap in r²SCAN+rVV10 of a compound of Sb, Te, Hg or Tl can be too wide as well as too narrow."], "caution": "Some of these results are doubtful; see the notes after them.", "values": {"host_band_gap_eV": 1.06, "stable_charges": [1, 0], "further_charges_may_be_stable": true, "transition_levels": [{"charges": "+1/0", "above_valence_band_eV": 1.03, "below_conduction_band_eV": 0.03, "kind": "shallow donor"}], "formation_energy_with_fermi_level_at_valence_band_top_eV": {"+1": -0.52, "0": 0.51}, "formation_energy_with_fermi_level_in_mid_gap_eV": 0.01, "growth_for_these_energies": {"favours_the_defect": "most", "chemical_potentials_from_elements_at_0_K_eV": {"F": -3.38, "Te": 0.0}, "in_equilibrium_with": ["the phases into which the crystal would decompose, in its place", "elemental Te", "solid Sn₃Te₄ from Alexandria", "solid Sn₃F₈ from the Materials Project"]}}, "structure": {"cell": {"a": 12.514, "b": 7.539, "c": 9.026, "beta": 133.59}, "sites": [["Sn", "4g", 0, 0.2456, 0], ["Sn", "4i", 0.2509, 0, 0.4963], ["Te", "4i", 0.4339, 0, 0.1658], ["S", "4i", 0.0287, 0, 0.8306], ["S", "8j", 0.2196, 0.2469, 0.6673]], "relaxed_in": "r²SCAN+rVV10", "starting_structure": "a calculated one from the Open Quantum Materials Database"}, "ground_state": {"method": "r²SCAN+rVV10", "program": "our DFT code", "energy_above_hull_meV_per_atom": 40, "magnetic_order": "none"}, "notes_on_the_results": {"notes": ["Aligned by the mean electrostatic potential, HSE06's valence-band top lies 0.23 eV below r²SCAN+rVV10's, and its conduction-band bottom 0.15 eV above r²SCAN+rVV10's, whose gap is 0.67 eV with the supercell's settings. These values leave out spin–orbit coupling, which hardly changes the ground state's gap. Unless it is said below, a deep level stays put while those edges move, so its depth changes by that edge's shift.", "The level (+1/0) is shallow: no deeper state of its electron was found by a search that began in PBEsol, and a hydrogen-like model with a calculated band mass of 0.44 free-electron masses binds it by roughly 0.028 eV.", "At a charge of +1, it has 3 Sn at 2.29 to 2.54 Å, where Te had 3 Sn at 2.88 Å, and lies 1.2 Å off the site.", "These energies put the crystal 40 meV per atom above its competing phases of other formulas, so it is taken as level with them, which narrows the chemical potentials' range or fixes them.", "At a charge of −1 the extra electrons spread widely from each of the search's usual starting structures that settled in PBEsol, whose conduction band lies too low. So four distorted starting structures were relaxed again at a k-point where that band lies 0.64 eV higher. None gave a settled structure with those electrons localised in the gap. A DX centre isn't ruled out.", "F₂ is taken as no richer than at 1000 K and 1 bar, and all else is at 0 K. With the Fermi level less than 0.52 eV above the valence-band top its energy is below zero, so it would form until it had pushed the Fermi level back.", "The remaining notes are on the crystal's structure and ground state.", "The crystal's relaxation moved far from the starting structure.", "The crystal's relaxation began in space group P-1 with 12 atoms in the primitive cell, and ended within 0.03 Å of the higher symmetry of space group C2/m."], "on_the_method": {"known_error": "Twenty donors' levels were 0.15 eV from measured ones on average, but the seven deeper than 0.1 eV were 0.4 off and the worst 1.4; formation energies were 0.5 eV off for Schottky and Frenkel pairs, nearly all in halides, and a like calculation of neutral oxygen vacancies was 0.8 eV off."}}, "run_times": {"this_property": ["Our DFT code, r²SCAN single point (12 atoms, 36 k-points): 10 s on 4 vCPUs (AMD EPYC).", "Our DFT code, r²SCAN single point (12 atoms, 5×5×5 k-mesh): 8 s on 16 vCPUs (AMD EPYC).", "Our DFT code, r²SCAN single point with band energies, 2 runs (12 atoms, 80 k-points): 12 s (bands at 53 k-points) and 18 s (bands at 247 k-points) on 16 vCPUs (AMD EPYC).", "Our DFT code, r²SCAN single point with band energies (12 atoms, 4×4×4 k-mesh, bands at 4 k-points): 14 s on 4 vCPUs (AMD EPYC).", "Our DFT code, HSE06 single point with band energies (12 atoms, 4×4×4 k-mesh, bands at 4 k-points): 2.6 min on 32 vCPUs (Intel Xeon).", "Our DFT code, r²SCAN DFPT Γ-point phonons, permittivity and Born charges with their ground state (12 atoms, 80 k-points, further k-points of its own for the field's response): 73 s on 16 vCPUs (AMD EPYC).", "pydefect, finite-size charge corrections, 9 runs: 2 to 3 s each on 4 vCPUs (Intel Xeon), summing to 19 s.", "Its runs, timed or not, include those on the perfect crystal, and any on an element, but not those behind its hull of competing phases."]}}